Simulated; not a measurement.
{"title": "A matched pair for the selective deposition of Ru: Ru(dmbd)(CO)₃, with no inhibitor, on NiSi(010) and on SiOCH", "precursor": "Ru(dmbd)(CO)₃ [tricarbonyl(2,3-dimethylbutadiene)ruthenium]", "co-reactant": "H₂ [hydrogen]", "series": ["Selective deposition: Ru(dmbd)(CO)₃ [tricarbonyl(2,3-dimethylbutadiene)ruthenium], with no inhibitor, on two surfaces. The first is each member in turn, and the second is methylated amorphous SiO₂ (a model of SiOCH), with 2.8 Si–CH₃ and 1.4 OH per nm²"], "method": "Plane-wave PAW DFT, on periodic slabs. Learned potentials quenched any glass and proposed the poses and paths, and r²SCAN+rVV10 refined the lowest, so it gives the structures, bond lengths and charges. The other functionals' energies are single points on those structures, with hybrids only where the slab has a gap. A lower pose or path may exist, and only a few sorts of first reaction were searched.", "known_errors": "Such calculations failed our test of whether they predict a measured selectivity. A kinetic rule, which we fixed beforehand, turned their energies into a call of growth on one surface, on the other, or with no selectivity. It was right for 22 of 50 published cases (44%), where always saying “no selectivity” is right for 25. Of the 25 selective cases it got 6 and had 3 backwards, and it called 9 of the other 25 selective. Where all the functionals agreed it was right for 19 of 38. On 24 further cases it got 11, as does that same guess. This tests the slabs, the energies and that rule together, and says nothing of any one energy's accuracy. The simpler comparisons of rates that are given here weren't tested themselves, and neither they nor the methods' agreement should be read as a forecast of whether or where a film grows. Each surface is one small, ideal patch, which is taken to stay as it is. A rate is that of the most reactive site that was found, however scarce, so a face with few such sites can seem as reactive as one with many. Steps, grain boundaries, dirt, later reactions, the precursor's decomposition in the gas and the growth of nuclei are left out, so a ratio of first steps' rates isn't a film's selectivity. This method's transition states missed our check against measurements: r²SCAN+rVV10 put 18 of 19, mostly of small molecules on silicon and metals, lower against the gas than experiments do, and was off by 0.38 eV on average (76% of their mean size, or 3.7 decades in a rate at 250 °C), and rev-vdW-DF2 by 0.30 eV (59%). A second check judged r²SCAN+rVV10's mean errors by pass marks that we fixed beforehand. Its measurements are mostly of small molecules, and its desorptions mostly of weakly bound ones, near 200 K. The 55 free-energy barriers to desorption from metals were 22% off, mostly too high, which passes, but is no better than guessing one value for all (rev-vdW-DF2 was 30% off, mostly too low, and misses). Without Au and Ag r²SCAN+rVV10's error is 32%, which would miss. The 31 on bare oxides and graphite were 18% off, which passes (rev-vdW-DF2 was 29% off, and misses). The 20 prefactors of desorption were 1.5 decades off, mostly too high, which only just passes, but is no better than guessing one value for all. The 16 free-energy barriers to a first reaction on metals were 26% off, mostly too low, which misses (rev-vdW-DF2 was 26% off, mostly too low, and misses). The 14 free-energy barriers to a layer's decomposition on metals were 51% off, mostly too high, which misses, and is no better than guessing one value for all (rev-vdW-DF2 was 50% off, and misses). The worst was four times too high, in a perfect layer that left its fragments no free site, and 3 more layers gave no value. The 10 chances that a precursor reacts at a collision were 4.2 decades off, too high in 8, which misses, and is no better than guessing one value for all (rev-vdW-DF2 was 4.0 decades off, too high in 8, and misses). About half of those references are our estimates from the dose that saturates a face, whereas the calculation is for its best site. The 12 chances that H₂ or CH₄ reacts at a collision with a metal were 1.6 decades off, too high in 12, which passes (rev-vdW-DF2 was 1.0 decades off, too high in 10, and passes). The 43 full layers' densities were 27% off, which misses. On metals the outcome was right for 42 of 43 molecules that react on heating, and 18 of 27 that leave whole, which misses. Another 5 of its slowest cases hadn't ended. No rate was checked for a precursor of Mo, Ru or Hf, on a native oxide, or for any precursor on a layer. The NiSi(010) slab isn't in its lowest form. The values here count from the slab as it was prepared, unless they say otherwise. We didn't test whether a state has taken a lower form. The SiOCH slab may not be in its lowest form. ", "definitions": "Energies are electronic ones, in eV, with no zero-point term. A binding energy, a top and a reaction energy count from the surface and the molecule apart, and are negative where they lie lower. A reaction's top is its highest saddle, or what stands in for one, and its products may lie higher still. Its barrier is that top above the whole molecule's bound state, as it's given. No barrier was searched between that state and the gas or a path's start, so the desorption barrier is taken as the binding's size. A reaction's values are those of the site where its path was followed, and its product may lie lower at another. A table of the fastest reaction's rates takes each method's own fastest at each temperature. A star marks what is bound to the surface, and ·H a molecule or ligand that has taken up a hydrogen.", "rates": {"about": "Rates are by transition-state theory, from each named method's energies on r²SCAN+rVV10's structures, with a value for each temperature. The spread is the range of the methods' logarithms. rev-vdW-DF2 and optB88-vdW are close kin, so their agreement shows little. Gases are ideal, with their translation, rigid rotation, symmetry number and spin. Calculated vibrations are r²SCAN+rVV10's harmonic ones, of the whole molecule and of the surface's light atoms that it engages. A small imaginary one counts as real, and any under 50 cm⁻¹ is raised to that. Estimated vibrations come from a rule of ours, which turns a gas's rigid motions into soft vibrations and is fitted to calculated ones, so their prefactors are only typical ones. On 919 calculated states, most of them outside that fit, it misses the free energy's thermal part by 12% on average (about 13-fold in a rate at 280 °C), and by far more with bulky ligands, so it's shifted to match a like calculated state where there is one. Where H₂ meets a precursor's fragment, the estimate for a top or an added product is instead the median of the like calculated ones, which misses those by 7% on average. Every site is taken to cover 0.2 nm², to match the calculated one, to ignore its neighbours and to trap each molecule that strikes it while it's empty. Desorption follows from that by detailed balance. “At once” marks a constant over kT/h, about 10¹³ s⁻¹, where this theory fails and no spread is given. A reaction's rate is how fast an unreacted site is converted for good, if that were its only reaction. A product can fall back until its by-product leaves, or until a further step uses it up, which is assumed to take a second. Only the time that a site spends unreacted is counted, so a rate can exceed that step's. An H atom that splits off an arriving molecule on a metal is assumed not to return. The rate includes the wait for a molecule, so it can't exceed the collisions, and methods that all reach that limit may still differ on the barrier. Tunnelling, other conformers and a weakly bound molecule's free gliding are left out, so the spread isn't the whole error. These are single steps on an ideal face, and not rates of growth.", "celsius": [150, 250, 350], "pressures_Pa": {"precursor": 10, "co-reactant": 100}}, "surfaces": {"NiSi(010)": {"is": "bare NiSi(010), in the setting Pnma, whose b is the shortest axis", "note": "This five-layer slab takes a (1×2) distortion of up to 0.5 Å, which is calculated and not a measured one, and an adsorbate can change it.", "work_function_eV": {"r²SCAN+rVV10": 4.78}}, "SiOCH": {"is": "methylated amorphous SiO₂ (a model of SiOCH), with 2.8 Si–CH₃ and 1.4 OH per nm²", "note": "This is one patch of 1.5 nm² of one glass, whose sites differ from each other and from other patches'. It has strained small rings, and hollows about 5 Å deep. Its methyls are all on top, where a real low-k film also has them inside, and often pores.", "slab's_band_edges_from_the_vacuum_eV": {"r²SCAN+rVV10": {"highest_filled": -7.73, "lowest_empty": -1.43}, "HSE06-D3(BJ)": {"highest_filled": -8.57, "lowest_empty": -1.24}}}}, "precursor_on_the_clean_surfaces": {"NiSi(010)": {"cell": "1.13 nm², 80 atoms before the gas, 3×3 k-points and 540 eV", "doubts": ["Some of these results are doubtful; see the notes after them."], "whole_molecule": {"held_by": "1 bond between its C and the face's Si, 2 bonds between its O and the face's Si, 2 bonds between its C and the face's Ni and 1 bond between its Ru and the face's Si", "shortest_distances_Å": {"its C to the face's Si": 1.81, "its O to the face's Si": 1.74, "its C to the face's Ni": 1.83}, "its_most_stretched_bond": "C–O, by 18%", "bader_charge_of_the_bound_molecule_e": -2.26, "binding_energy_eV": {"r²SCAN+rVV10": -2.17, "rev-vdW-DF2": -1.77, "optB88-vdW": -1.84, "spread": "0.40 eV (18%)"}, "vibrations": "calculated", "desorption": {"log10_prefactor_per_second_at_250_C": 21.7, "log10_rate_constant_per_second": {"r²SCAN+rVV10": [-3.7, 1.2, 4.5], "rev-vdW-DF2": [1.0, 5.0, 7.7], "optB88-vdW": [0.3, 4.4, 7.1], "spread": [4.7, 3.8, 3.2]}}}, "fastest_reaction_by_r²SCAN+rVV10_at_250_C": {"equation": "Ru(dmbd)(CO)₃ → Ru(dmbd)(CO)₂* + CO*", "sort": "scission of its Ru–CO bond", "lengths_at_its_top_Å": {"Ru–C, parting": 2.76}, "bader_charge_of_the_gas's_atoms_at_its_end_e": -0.48, "barrier_eV": {"r²SCAN+rVV10": 0.5, "rev-vdW-DF2": 0.4, "optB88-vdW": 0.44, "spread": "0.10 eV (20%)"}, "top_eV": {"r²SCAN+rVV10": -1.67, "rev-vdW-DF2": -1.37, "optB88-vdW": -1.39, "spread": "0.30 eV (18%)"}, "reaction_energy_eV": {"r²SCAN+rVV10": -2.39, "rev-vdW-DF2": -1.99, "optB88-vdW": -2.02, "spread": "0.40 eV (17%)"}, "vibrations": "calculated", "log10_prefactor_per_second_at_250_C": 15.4}, "log10_rate_of_the_fastest_reaction_per_site_per_second": {"r²SCAN+rVV10": [4.1, 4.0, 3.8], "rev-vdW-DF2": [4.1, 3.6, 1.6], "optB88-vdW": [4.1, 3.7, 1.7], "spread": [0.0, 0.4, 2.2]}, "other_reactions": [{"equation": "Ru(dmbd)(CO)₃ → C₉H₉O₃Ru* + H*, by C–H scission", "doubts": ["Some of these results are doubtful; see the notes after them."], "r²SCAN+rVV10": {"top_eV": -0.81, "reaction_energy_eV": -2.3}, "notes_on_the_results": {"doubts": ["Another proposed path, which might be lower, came to nothing in DFT.", "Its reaction energy is that of a lower form of the product, to which no way was calculated."]}}], "notes_on_the_results": {"doubts": ["The face has rearranged under the bound molecule, in that 4 of its Ni–Si and 2 of its Si–Si bonds parted. The binding includes that, and no barrier to it was searched for.", "The lowest pose, at -2.53 eV in r²SCAN+rVV10, has one of the molecule's own bonds open. It isn't taken as the bound molecule, as a reaction's path opens such a bond on its way. That can be easy, and a molecule that settles in that pose is held more firmly, and may face higher barriers, than is given."]}}, "SiOCH": {"cell": "1.45 nm², 109 atoms before the gas, 1×1 k-points and 540 eV", "whole_molecule": {"held_by": "1 hydrogen bond between its O and the face's H", "shortest_distances_Å": {"its O to the face's H": 2.14}, "bader_charge_of_the_bound_molecule_e": 0.0, "binding_energy_eV": {"r²SCAN+rVV10": -0.69, "rev-vdW-DF2": -0.59, "optB88-vdW": -0.89, "HSE06-D3(BJ)": -0.77, "ωB97M-V": -0.72, "spread": "0.30 eV (43%)"}, "vibrations": "calculated", "desorption": {"log10_rate_constant_per_second": {"r²SCAN+rVV10": [11.8, "at once", "at once"], "rev-vdW-DF2": [12.9, "at once", "at once"], "optB88-vdW": [9.3, 11.1, 12.3], "HSE06-D3(BJ)": [10.8, 12.3, "at once"], "ωB97M-V": [11.3, 12.7, "at once"], "spread": [3.6, null, null]}}}, "fastest_reaction_by_r²SCAN+rVV10_at_250_C": {"equation": "O–H* + Ru(dmbd)(CO)₃ → O–Ru(CO)₃(dmbd·H)*", "doubts": ["Some of these results are doubtful; see the notes after them."], "sort": "addition of the face's O–H to its dmbd ligand and its Ru", "lengths_at_its_top_Å": {"O–H, parting": 1.56, "H–C, forming": 1.22, "Ru–O, forming": 2.97}, "bader_charge_of_the_gas's_atoms_at_its_end_e": 0.7, "barrier_eV": {"r²SCAN+rVV10": 1.22, "rev-vdW-DF2": 1.19, "optB88-vdW": 1.19, "HSE06-D3(BJ)": 1.28, "ωB97M-V": 1.23, "spread": "0.09 eV (7%)"}, "top_eV": {"r²SCAN+rVV10": 0.53, "rev-vdW-DF2": 0.6, "optB88-vdW": 0.3, "HSE06-D3(BJ)": 0.51, "ωB97M-V": 0.5, "spread": "0.30 eV (57%)"}, "reaction_energy_eV": {"r²SCAN+rVV10": -0.7, "rev-vdW-DF2": -0.55, "optB88-vdW": -0.91, "HSE06-D3(BJ)": -0.66, "ωB97M-V": -0.73, "spread": "0.36 eV (51%)"}, "vibrations": "calculated", "log10_prefactor_per_second_at_250_C": 12.1, "notes_on_the_results": {"doubts": ["By r²SCAN+rVV10 at 250 °C its product mostly falls back, so its rate rests on the assumed further step, and would be higher if that is quicker.", "A path with a saddle 0.34 eV lower was passed over, for its poorer product or its other stages."]}}, "log10_rate_of_the_fastest_reaction_per_site_per_second": {"r²SCAN+rVV10": [-9.1, -9.5, -9.6], "rev-vdW-DF2": [-10.1, -10.9, -9.9], "optB88-vdW": [-6.3, -7.4, -7.6], "HSE06-D3(BJ)": [-9.0, -9.9, -9.7], "ωB97M-V": [-8.7, -9.1, -9.5], "spread": [3.8, 3.5, 2.3]}, "other_reactions": [{"equation": "Ru(dmbd)(CO)₃ → Ru(dmbd)(CO)₂* + CO", "r²SCAN+rVV10": {"top_eV": 0.94, "reaction_energy_with_the_by_product_in_the_gas_eV": 1.06}}]}}, "co_reactant_on_the_clean_surface": {"NiSi(010)": {"cell": "1.13 nm², 80 atoms before the gas, 3×3 k-points and 510 eV", "whole_molecule": {"held_by": "no bond or hydrogen bond, going by distances", "shortest_distances_Å": {"its H to the face's Ni": 1.68}, "its_most_stretched_bond": "H–H, by 10%", "bader_charge_of_the_bound_molecule_e": -0.03, "binding_energy_eV": {"r²SCAN+rVV10": -0.33, "rev-vdW-DF2": -0.17, "optB88-vdW": -0.1, "spread": "0.23 eV (70%)"}, "vibrations": "calculated", "desorption": {"log10_prefactor_per_second_at_250_C": 14.9, "log10_rate_constant_per_second": {"r²SCAN+rVV10": [12.1, 12.7, 13.0], "rev-vdW-DF2": ["at once", "at once", "at once"], "optB88-vdW": ["at once", "at once", "at once"]}}}, "fastest_reaction_by_r²SCAN+rVV10_at_250_C": {"equation": "H₂ → H* + H*", "doubts": ["Some of these results are doubtful; see the notes after them."], "sort": "scission of its H–H bond", "lengths_at_its_top_Å": {"H–H, parting": 1.44}, "bader_charge_of_the_gas's_atoms_at_its_end_e": -1.34, "barrier_eV": {"r²SCAN+rVV10": 0.45, "rev-vdW-DF2": 0.42, "optB88-vdW": 0.44, "spread": "0.03 eV (7%)"}, "top_eV": {"r²SCAN+rVV10": 0.12, "rev-vdW-DF2": 0.24, "optB88-vdW": 0.34, "spread": "0.22 eV (183%)"}, "reaction_energy_eV": {"r²SCAN+rVV10": -1.33, "rev-vdW-DF2": -1.05, "optB88-vdW": -1.06, "spread": "0.28 eV (21%)"}, "vibrations": "calculated", "log10_prefactor_per_second_at_250_C": 12.9, "notes_on_the_results": {"doubts": ["Its reaction energy is that of a lower form of the product, to which no way was calculated."]}}, "log10_rate_of_the_fastest_reaction_per_site_per_second": {"r²SCAN+rVV10": [2.7, 2.9, 3.1], "rev-vdW-DF2": [1.2, 1.7, 2.1], "optB88-vdW": [0.1, 0.8, 1.3], "spread": [2.6, 2.1, 1.8]}}}, "co_reactant_on_what_the_precursor_leaves_at_250_C": {"SiOCH": {"the_fragment": "It's the product of O–H* + Ru(dmbd)(CO)₃ → O–Ru(CO)₃(dmbd·H)*. The fragment is taken as given. By r²SCAN+rVV10 at 250 °C and 10 Pa it forms at 10^-7.8 s⁻¹ for each site, and falls back at 10^1.6 s⁻¹. ·H₂ marks a ligand that has taken up two hydrogens. An atom that is called the face's may be the fragment's.", "cell": "1.45 nm², 132 atoms before the gas, 1×1 k-points and 540 eV", "whole_molecule": {"held_by": "no bond or hydrogen bond, going by distances", "shortest_distances_Å": {"its H to the face's O": 2.68}, "bader_charge_of_the_bound_molecule_e": 0.0, "binding_energy_eV": {"r²SCAN+rVV10": -0.07, "rev-vdW-DF2": -0.08, "optB88-vdW": -0.1, "HSE06-D3(BJ)": -0.08, "ωB97M-V": -0.08, "spread": "0.03 eV"}, "vibrations": "calculated", "desorption": {"log10_prefactor_per_second_at_250_C": 12.6, "log10_rate_constant_per_second": {"r²SCAN+rVV10": [12.8, 12.8, 12.7], "rev-vdW-DF2": [12.7, 12.7, 12.7], "optB88-vdW": [12.4, 12.5, 12.5], "HSE06-D3(BJ)": [12.7, 12.7, 12.6], "ωB97M-V": [12.7, 12.7, 12.7], "spread": [0.4, 0.3, 0.2]}}}, "fastest_reaction_by_r²SCAN+rVV10_at_250_C": {"equation": "Ru(CO)₃(dmbd·H)* + H₂ → RuH(CO)₃* + dmbd·H₂", "doubts": ["Some of these results are doubtful; see the notes after them."], "sort": "transfer of its hydrogen to the fragment's dmbd·H", "lengths_at_its_top_Å": {"H–H, parting": 1.06, "H–C, forming": 1.55, "Ru–H, forming": 1.7}, "barrier_eV": {"r²SCAN+rVV10": 1.05, "rev-vdW-DF2": 1.06, "optB88-vdW": 1.09, "HSE06-D3(BJ)": 0.91, "ωB97M-V": 1.07, "spread": "0.18 eV (17%)"}, "top_eV": {"r²SCAN+rVV10": 0.98, "rev-vdW-DF2": 0.98, "optB88-vdW": 0.98, "HSE06-D3(BJ)": 0.82, "ωB97M-V": 0.99, "spread": "0.17 eV (17%)"}, "reaction_energy_with_the_by_product_in_the_gas_eV": {"r²SCAN+rVV10": 0.89, "rev-vdW-DF2": 0.85, "optB88-vdW": 1.04, "HSE06-D3(BJ)": 0.66, "ωB97M-V": 0.86, "spread": "0.38 eV (43%)"}, "the_same_with_the_product_settled_to_a_lower_form_which_the_rates_do_not_use_eV": {"r²SCAN+rVV10": 0.75, "rev-vdW-DF2": 0.75, "optB88-vdW": 0.87, "HSE06-D3(BJ)": 0.5, "ωB97M-V": 0.71, "spread": "0.37 eV (49%)"}, "desorption_barrier_of_the_by_product_eV": {"r²SCAN+rVV10": 0.79, "rev-vdW-DF2": 0.71, "optB88-vdW": 0.96, "HSE06-D3(BJ)": 0.74, "ωB97M-V": 0.87, "spread": "0.25 eV (32%)"}, "vibrations": "calculated", "log10_prefactor_per_second_at_250_C": 11.5, "notes_on_the_results": {"doubts": ["A stretch of its way has no located saddle, and a higher one may lie there."]}}, "log10_rate_of_the_fastest_reaction_per_site_per_second": {"r²SCAN+rVV10": [-7.3, -4.9, -3.1], "rev-vdW-DF2": [-7.3, -4.8, -2.8], "optB88-vdW": [-6.9, -4.2, -2.4], "HSE06-D3(BJ)": [-5.4, -3.5, -2.1], "ωB97M-V": [-5.7, -3.1, -1.3], "spread": [1.9, 1.8, 1.8]}, "other_reactions": [{"equation": "Ru(CO)₃(dmbd·H)* + H₂ → RuH(CO)₃(dmbd·H)* + H*, with that H on an atom that held the fragment", "r²SCAN+rVV10": {"top_eV": 1.14, "reaction_energy_eV": 0.38}, "notes_on_the_results": {"doubts": ["At 250 °C its product mostly falls back."]}}, {"equation": "Ru(CO)₃(dmbd·H)* + H₂ → Ru(CO)₂(dmbd·H)(H₂)* + CO", "doubts": ["Some of these results are doubtful; see the notes after them."], "r²SCAN+rVV10": {"top_eV": 1.34, "reaction_energy_with_the_by_product_in_the_gas_eV": 1.06}, "notes_on_the_results": {"doubts": ["Its saddle is very loose, or another motion's."]}}]}}, "comparison": {"about": "These are calculated steps on ideal slabs, and no forecast of whether or where a film grows, even where the methods agree. A rule that we built on such steps called 22 of 50 published cases of selective deposition rightly (44%), where always saying “no selectivity” gets 25. What follows comes from the same states as the rates above. The precursor's uptake is how often an empty site gains it for at least a second. Where the bound molecule stays that long, every collision is assumed to count, less any that a calculated saddle before that state turns back. Otherwise it's the collisions times the chance of its likeliest reaction that leaves its central atom there. It has a range where a product can fall back or carry that atom off, or where the whole molecule, if it ignored its neighbours, would fill most sites but leaves within a second, as the further step that uses that state up takes a second or no time. Where r²SCAN+rVV10 has a by-product leave within that second, its calculated exit is the further step, and gives no range.", "log10_of_the_precursor's_uptake_on_NiSi(010)_over_that_on_SiOCH": {"r²SCAN+rVV10": [13.3, "12.0 to 13.6", "10.9 to 13.5"], "rev-vdW-DF2": [14.3, "12.1 to 14.5", "9.1 to 14.0"], "optB88-vdW": [10.5, "9.4 to 11.2", "6.8 to 11.7"], "spread": [3.8, 3.3, 4.1]}, "at_250_C": "By r²SCAN+rVV10, on NiSi(010) the precursor is taken up by reacting (Ru(dmbd)(CO)₃ → Ru(dmbd)(CO)₂* + CO*), at about 10^4 s⁻¹. On SiOCH the precursor is taken up by reacting (O–H* + Ru(dmbd)(CO)₃ → O–Ru(CO)₃(dmbd·H)*), at about 10^-9 s⁻¹, or at about 10^-8 s⁻¹ if that product, which can fall back, is used up at once. On SiOCH that reaction may have an easier way than the one that is given, so the rate may be too low. Its calculated uptake is at least tenfold faster on NiSi(010) by all 3 methods."}}